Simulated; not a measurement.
{"formula": "SrIn2Se2S2", "space_group": "Cccm", "property": "Seebeck coefficient against doping and temperature", "of": {"carriers": "holes"}, "method": {"name": "Boltzmann equation at a constant relaxation time, on HSE06's bands with spin–orbit coupling, as our own script fitted them to its levels and r²SCAN's", "program": "The DFT code and BoltzTraP2 26.3.1", "known_error": "In our only tests with gaps over 1 eV in r²SCAN, on three oxides and TiCoSb, whose gaps reach 2.2 eV, it fell short of all 14 measured coefficients, typically by a third. Our checks add no k-points between the lines that a note describes, so a value can occasionally be off by several times what they show, above all where many bands cross near an edge, as in a supercell."}, "notes": ["Each mass is that of one parabolic band with as many holes and the same conductivity or Seebeck coefficient.", "The values without an axis are for grains of all orientations side by side.", "While one sign of carrier conducts, the coefficient depends on how the relaxation time changes with energy, and not on its length. The second set of values has scattering in proportion to the density of states, which in doped crystals missed measurements by more, nearly always falling short, and sometimes had the wrong sign.", "The highest power factor is sought among the dopings of 10¹⁷ to 10²¹ per cm³ that give the coefficient the carriers' own sign, and leave the Fermi level within 0.5 eV of the gap.", "Doping only moves the Fermi level in the static crystal's bands, which is crude at 10²¹ per cm³. Phonon drag and polarons are left out, and whether the crystal can be so doped or so heated isn't calculated.", "The remaining notes are on the crystal's structure and ground state.", "The gap in r²SCAN+rVV10 is typically 20 to 30% too narrow, by our tests."], "structure": {"cell": {"a": 6.661, "b": 10.644, "c": 10.784}, "sites": [["Sr", "4a", 0, 0, 0.25], ["In", "8l", 0.0028, 0.2769, 0], ["Se", "8k", 0.25, 0.25, 0.318], ["S", "8l", 0.2146, 0.0763, 0]], "relaxed_in": "r²SCAN+rVV10", "starting_structure": "a calculated one, made by putting other elements into a structure from the Materials Project or the Crystallography Open Database and relaxing it with the learned potential PET-OMat"}, "values": {"net_doping_per_cm3": [1e+18, 1e+19, 1e+20, 1e+21], "seebeck_coefficient_microvolt_per_K": {"300 K": [582, 385, 198, 64], "600 K": [679, 481, 287, 115], "900 K": [732, 534, 337, 153]}, "seebeck_coefficient_with_scattering_by_density_of_states_microvolt_per_K": {"300 K": [524, 328, 144, 36], "600 K": [621, 423, 231, 71], "900 K": [675, 477, 281, 101]}, "seebeck_coefficient_by_axis_microvolt_per_K": {"a": {"300 K": [601, 404, 217, 74], "600 K": [700, 502, 306, 128], "900 K": [751, 552, 355, 168]}, "b": {"300 K": [629, 432, 249, 78], "600 K": [719, 521, 323, 132], "900 K": [760, 561, 363, 169]}, "c": {"300 K": [566, 368, 179, 50], "600 K": [655, 457, 262, 95], "900 K": [708, 510, 313, 133]}}, "conductivity_over_relaxation_time_1e18_per_ohm_m_s": {"300 K": [0.025, 0.25, 2.3, 19], "600 K": [0.021, 0.2, 2.0, 17], "900 K": [0.018, 0.17, 1.7, 15]}, "conductivity_over_relaxation_time_by_axis_1e18_per_ohm_m_s": {"a": {"300 K": [0.016, 0.16, 1.6, 16], "600 K": [0.016, 0.16, 1.6, 15], "900 K": [0.015, 0.15, 1.5, 14]}, "b": {"300 K": [0.01, 0.1, 1.1, 14], "600 K": [0.012, 0.12, 1.3, 13], "900 K": [0.012, 0.12, 1.2, 12]}, "c": {"300 K": [0.048, 0.48, 4.3, 25], "600 K": [0.033, 0.33, 3.2, 22], "900 K": [0.025, 0.25, 2.4, 19]}}, "fermi_level_below_the_valence_band_top_eV": {"300 K": [-0.11, -0.05, 0.02, 0.15], "600 K": [-0.28, -0.17, -0.04, 0.13], "900 K": [-0.48, -0.3, -0.12, 0.1]}, "conductivity_mass_in_electron_masses": {"300 K": [1.1, 1.1, 1.2, 1.5], "600 K": [1.4, 1.4, 1.4, 1.7], "900 K": [1.6, 1.6, 1.6, 1.9]}, "seebeck_mass_in_electron_masses": {"300 K": [2.0, 2.0, 2.0, 2.2], "600 K": [2.1, 2.1, 2.1, 2.1], "900 K": [2.1, 2.1, 2.1, 2.1]}, "highest_power_factor_over_relaxation_time_1e10_W_per_m_K2_s": {"300 K": 10, "600 K": 24, "900 K": 36}, "doping_at_that_power_factor_per_cm3": {"300 K": 3e+20, "600 K": 5e+20, "900 K": 8e+20}, "seebeck_coefficient_at_that_power_factor_microvolt_per_K": {"300 K": 134, "600 K": 156, "900 K": 167}, "gap_of_these_bands_eV": 2.9}, "ground_state": {"method": "r²SCAN+rVV10", "program": "dft", "energy_above_hull_meV_per_atom": 13, "magnetic_order": "none"}, "notes_on_the_results": {"notes": ["The bands are r²SCAN's, corrected by a fit to HSE06's own levels at 37 k-points. Near the edges the fit misses a point that is left out of it by about 6 meV, on average.", "The bands have a gap of 2.90 eV, against a gap of 2.45 eV in r²SCAN with spin–orbit coupling.", "Within 0.3 eV of their top, the valence bands have maxima at a point near k = (0, 0.33, 0) (2 valleys), at the zone-boundary point k = (0, 0, 0.5) (one valley, 0.08 eV lower), at Γ (one valley, 0.13 eV lower) and at a point near k = (0, 0, 0.14) (2 valleys, 0.20 eV lower). Here k is in the reciprocal axes of the conventional cell. Valleys with a barrier of under 15 meV between them count as one. Where two bands cross, the interpolation can make the crossing look like a valley.", "The sums count the calculated bands' states within 1.2 eV of the band edges, with BoltzTraP2's limit on the Fermi function's argument (fd._FD_XMAX) set to 60. For the second set, our script finds the mean squared velocity at each energy in bins of 0.005 meV, on up to eight randomly shifted k-meshes.", "BoltzTraP2 interpolated the bands from 516 k-points that symmetry leaves distinct, and misses further points near the edges by about 1 meV. The crystal's lattice planes lie up to 10.8 Å apart, so each k-point near a band edge was put on a line of 12 across the zone, at right angles to those planes. As a check, the sums were repeated with lines of half as many, and with a Fourier series that is smoother from one line to the next, each time with other random shifts. That changes the given tables of Seebeck coefficients and conductivities by 1% or less, with a coefficient's size taken as at least 86 μV/K and at most 500."]}, "run_times": {"this_property": ["r²SCAN single point, 2 runs (14 atoms): 10 s (32 k-points) and 25 s (108 k-points) on 4 vCPUs (AMD EPYC).", "r²SCAN single point with band energies (14 atoms, 32 k-points, bands at 55 k-points): 10 s on 16 vCPUs (AMD EPYC).", "r²SCAN single point with band energies (14 atoms, 32 k-points, bands at 18 k-points): 17 s on 4 vCPUs (AMD EPYC).", "r²SCAN+SOC single point with band energies, 6 runs (14 atoms, 32 k-points): from 21 s to 87 s (both of those: bands at 62 k-points) on 16 vCPUs, summing to 3.4 min.", "Gaussian-process model of a hybrid's correction to the bands, 3 runs: 2 s each on 4 vCPUs (Intel Xeon), summing to 6 s.", "HSE06+SOC single point with band energies, 4 runs (14 atoms, 16 k-points, light settings): from 90 s (bands at 9 k-points) to 2.1 min (bands at 6 k-points) on 32 vCPUs (Intel Xeon), summing to 7.2 min.", "r²SCAN+SOC single point with band energies, 4 runs (14 atoms, 32 k-points): from 42 s (bands at 75 k-points) to 2.6 min (bands at 76 k-points) on 16 vCPUs (Intel Xeon), summing to 6.3 min.", "BoltzTraP2, band interpolation and Boltzmann transport, 3 runs (14 atoms): from 16 s (13 bands, 412 irreducible k-points) to 17 s (14 bands, 516 irreducible k-points) on 4 vCPUs (AMD EPYC), summing to 49 s.", "BoltzTraP2, band interpolation and search for valleys (14 atoms, 14 bands, 220 irreducible k-points): 3 s on 4 vCPUs (AMD EPYC).", "Together these used 6.6 vCPU-hours."]}}